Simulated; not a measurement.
{"formula": "Zn4FeSe5", "space_group": "R3m", "property": "Bader charges", "method": {"name": "r²SCAN, with Bader's analysis of the density", "program": "our DFT code", "known_error": "In our tests on over 100 crystals, our DFT code's and VASP's mean charges of an element differed by 0.01 e in the median, and by about 0.3 e at most, in perchlorates, where our DFT code's match a calculation with all the electrons."}, "notes": ["Sites are numbered by element in the order of the structure's list, and are given only where an element's atoms differ by 0.05 e or more.", "A Bader charge is not an oxidation state: in a salt it's usually smaller, and in an alloy it also counts how the atoms share the space.", "Our own script averages the atoms' charges, and gives any maximum of the density on a bond between two like atoms of a non-metal or metalloid to those atoms.", "The remaining notes are on the crystal's structure and ground state.", "r²SCAN can choose the wrong magnetic order, or give one to a crystal that really has none."], "caution": "The crystal's structure or ground state is in some doubt; see the notes after the results.", "structure": {"cell": {"a": 4.003, "c": 49.154}, "sites": [["Zn", "3a", 0, 0, 0], ["Zn", "3a", 0, 0, 0.2002], ["Zn", "3a", 0, 0, 0.3999], ["Zn", "3a", 0, 0, 0.6001], ["Fe", "3a", 0, 0, 0.7999], ["Se", "3a", 0, 0, 0.0499], ["Se", "3a", 0, 0, 0.2501], ["Se", "3a", 0, 0, 0.45], ["Se", "3a", 0, 0, 0.65], ["Se", "3a", 0, 0, 0.85]], "relaxed_in": "r²SCAN", "starting_structure": "a calculated one from the Alexandria database"}, "values": {"mean_charges_e": {"Zn": 0.83, "Fe": 0.96, "Se": -0.86}, "charges_of_unlike_sites_e": {"Se1": -0.83, "Se2": -0.83, "Se3": -0.92, "Se4": -0.83, "Se5": -0.87}, "mean_basin_volumes_Å3": {"Zn": 14.6, "Fe": 14.7, "Se": 30.8}}, "ground_state": {"method": "r²SCAN", "program": "our DFT code", "energy_above_hull_meV_per_atom": 30, "magnetic_order": "antiferromagnetic", "kind_of_order_is_decided_in_this_method": false}, "notes_on_the_results": {"notes": ["The remaining notes are on the crystal's structure and ground state.", "The magnetic order is undecided, since the states that were compared may fill their orbitals differently.", "In its magnetic order, a distortion strains the crystal by up to 0.7% and shifts atoms by up to 0.06 Å, which is averaged out in the structure that is given.", "Without a U, the gap in r²SCAN of a compound with moments on an open d shell can be several times too narrow."]}, "run_times": {"this_property": ["Our DFT code, r²SCAN single point with Bader charges (40 atoms, 128 k-points, spin-polarised): 11 min on 16 vCPUs (Intel Xeon)."]}}